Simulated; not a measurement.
{"formula": "TlY(SeO4)2", "space_group": "C2/m", "property": "refractive index and optical absorption", "method": {"name": "r²SCAN by independent particles, moved to HSE06's gap, without excitons, local fields, phonons or spin–orbit coupling", "program": "dft", "known_error": "In our tests on 54 crystals with direct gaps over 1.2 eV, it missed the refractive index measured below the gap by 3% on average, while Abbe numbers were about a quarter too high, and absorption near the edge was often only half the measured."}, "notes": ["If p, d or f levels of Tl form a band edge, spin–orbit coupling mixes them, which can brighten a weak or forbidden transition, though not one that parity forbids, and can shrink the spread between polarisations.", "Coordinates of k are in the reciprocal axes of the conventional cell.", "The remaining notes are on the crystal's structure and ground state.", "The gap in r²SCAN is typically 20 to 30% too narrow, by our tests."], "caution": "Some of these results are doubtful; see the notes after them.", "values": {"refractive_index_at_long_wavelengths": 1.71, "electronic_permittivity": 2.92, "refractive_index_at_589_nm": 1.73, "refractive_index_at_589_nm_by_polarisation": {"along b": 1.72, "nearly perpendicular to the bc plane": 1.72, "at 7° from c": 1.76}, "birefringence_at_long_wavelengths": 0.039, "birefringence_at_589_nm": 0.041, "abbe_number": 42, "onset_of_direct_absorption_at_1_per_μm_eV": 5.79, "onset_above_band_gap_eV": 0.24, "onset_of_direct_absorption_at_10_per_μm_eV": 6.05, "direct_absorption_at_589_nm_per_μm": 0, "efficiency_of_an_ideal_solar_cell_0.5_μm_thick_by_direct_absorption_percent": 0.0}, "structure": {"cell": {"a": 9.006, "b": 5.752, "c": 8.436, "beta": 93.39}, "sites": [["Tl", "2a", 0, 0, 0], ["Y", "2c", 0, 0, 0.5], ["Se", "4i", 0.3702, 0, 0.7185], ["O", "4i", 0.2402, 0, 0.5728], ["O", "4i", 0.3078, 0, 0.894], ["O", "8j", 0.0254, 0.2676, 0.307]], "relaxed_in": "r²SCAN", "starting_structure": "a calculated one from the Alexandria database"}, "ground_state": {"method": "r²SCAN", "program": "dft", "energy_above_hull_meV_per_atom": 0, "magnetic_order": "none"}, "notes_on_the_results": {"notes": ["Every transition is moved up by 0.98 eV, which makes the least direct gap 5.75 eV, as in HSE06. The band gap in HSE06 is 5.55 eV, and without phonons nothing is absorbed between the two.", "The transition across r²SCAN's least direct gap, at the zone-boundary point k = (1, 0, −0.5), is weak: its Kane energy 2|p|²/m is 0.62 eV, as a mean over polarisations. The first transition at that point whose mean Kane energy is 1 eV or more lies 1.32 eV higher.", "Some polarisation reaches 1 per μm at 5.75 eV, and at 5.89 eV all of them do, a spread of 0.13 eV. The first polarisation lies at 24° from a and the last along b, 90° apart.", "Up to 13 eV, the mean ε₂, smoothed by 0.1 eV, has peaks of 4.4 at 8.3 eV and 3.3 at 10.0 eV.", "Spin–orbit coupling, which is left out, narrows the least direct gap by 0.06 eV, and may move the onsets by as much.", "The onsets share the error of HSE06's gap. In our tests on crystals other than halides to which it gave 4 to 6 eV, HSE06 missed 14 measured band gaps by 0.4 eV on average, nearly always too narrow, and 28 edges of absorption by as much, either way."]}, "run_times": {"this_property": ["HSE06 single point with band energies (12 atoms, 24 k-points, bands at 2 k-points): 14 s on 16 vCPUs (Intel Xeon).", "r²SCAN single point with independent-particle optics (12 atoms, 84 k-points, 42-point k-mesh for the optics, 101 bands, k·p interpolation between the k-points): 67 s on 4 vCPUs (Intel Xeon).", "r²SCAN single point with independent-particle optics (12 atoms, 84 k-points, 1 k-point for the optics, 32 empty bands): 26 s on 4 vCPUs (Intel Xeon).", "Together these used 9.9 vCPU-minutes."]}}